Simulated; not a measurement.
{"formula": "Cd2TeSe", "space_group": "P-4m2", "property": "orbital make-up of the electronic states", "method": {"name": "r²SCAN+rVV10, with Löwdin's projections of the states", "program": "our DFT code", "known_error": "In our tests on 61 crystals, our DFT code and VASP agreed within 0.05 eV on a centre and 1 point on a share nine times in ten, but another choice of orbitals often changes a share by 10 to 60% of itself, and typically moves a centre by 0.1 eV, or by 0.3 for an early metal's d and 0.7 for a metal's p."}, "notes": ["Our DFT code projects the states on free atoms' orbitals, made orthogonal by Löwdin's method, and our own script averages over energy, so counts and shares are approximate.", "A shell's centre is the mean energy of the middle 80% of its filled states, over all its element's atoms, and its marks are the means around their 10% and 90% points. Its count includes its share of the bonds, so a formally empty shell has one too.", "In our tests against measurement (in arXiv:1505.05245 and arXiv:2007.11150), r²SCAN put the d states of Zn and Cd 1.6 to 3.2 eV too high.", "Energies are from the valence-band top, and states are counted down to −17 eV. A shell may have gaps between its marks, so its centre is a mean and needn't be a level. Weight in a distant band can pull a mark far out, and the centre too.", "The shares of the highest filled and the lowest empty state are means over any states that are degenerate with them. Those within 0.3 eV can differ, since a flatter band nearby can outweigh that state.", "These states are calculated without spin–orbit coupling, which would split Se 4p and Te 5p.", "The remaining notes are on the crystal's structure and ground state.", "Without spin–orbit coupling, a narrow gap in r²SCAN+rVV10 of a compound of Sb, Te, Hg or Tl can be too wide as well as too narrow.", "With spin–orbit coupling a gap in r²SCAN+rVV10 is usually too narrow, so it needn't be nearer the real one than the gap without."], "caution": "Some of these results are doubtful; see the notes after them.", "structure": {"cell": {"a": 4.469, "c": 6.289}, "sites": [["Cd", "2g", 0, 0.5, 0.2681], ["Te", "1a", 0, 0, 0], ["Se", "1c", 0.5, 0.5, 0.5]], "relaxed_in": "r²SCAN+rVV10", "starting_structure": "a calculated one from the Materials Project"}, "values": {"filled_shells": {"Cd 4d": {"electrons_per_atom": 10.0, "centre_eV": -8.17, "lower_mark_eV": -8.4, "upper_mark_eV": -7.8}, "Te 5s": {"electrons_per_atom": 1.9, "centre_eV": -10.68, "lower_mark_eV": -11.0, "upper_mark_eV": -7.0}, "Te 5p": {"electrons_per_atom": 5.1, "centre_eV": -1.86, "lower_mark_eV": -4.4, "upper_mark_eV": -0.5}, "Se 4p": {"electrons_per_atom": 5.2, "centre_eV": -2.28, "lower_mark_eV": -4.6, "upper_mark_eV": -0.9}}, "shares_within_0.3_eV_of_the_valence_band_top_percent": {"Te 5p": 61, "Se 4p": 32, "Cd 4d": 5, "the rest": 3}, "shares_within_0.3_eV_of_the_conduction_band_bottom_percent": {"Te 5s": 12, "Te 5p": 5, "Se 4p": 5, "the rest": 78}, "shares_of_the_highest_filled_state_percent": {"Te 5p": 65, "Se 4p": 29, "Cd 4d": 5, "the rest": 1}, "shares_of_the_lowest_empty_state_percent": {"Te 5s": 14, "the rest": 86}}, "ground_state": {"method": "r²SCAN+rVV10", "program": "our DFT code", "energy_above_hull_meV_per_atom": 15, "magnetic_order": "none"}, "notes_on_the_results": {"notes": ["At the conduction-band bottom the band is so light that few k-points lie near it, so the shares within 0.3 eV of it may be off by 10 points.", "The rest of the states lies in shells that aren't named, such as most elements' outer s, or in no orbital, as between the atoms. At the conduction-band bottom it is so large that the named shells are a poor description. Most metals' empty p shells aren't projected on, so their neighbours' counts and shares take in part of that weight."]}, "run_times": {"this_property": ["Our DFT code, r²SCAN+rVV10 single point with density of states (4 atoms, 245 k-points, 1,521-point k-mesh for the density of states): 20 s on 4 vCPUs (AMD EPYC)."]}}